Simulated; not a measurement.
{"formula": "YPdSi3", "space_group": "P2/m", "property": "Bader charges", "method": {"name": "r²SCAN, with Bader's analysis of the density", "program": "our DFT code", "known_error": "In our tests on over 100 crystals, our DFT code's and VASP's mean charges of an element differed by 0.01 e in the median, and by about 0.3 e at most, in perchlorates, where our DFT code's match a calculation with all the electrons."}, "notes": ["Sites are numbered by element in the order of the structure's list, and are given only where an element's atoms differ by 0.05 e or more.", "A Bader charge is not an oxidation state: in a salt it's usually smaller, and in an alloy it also counts how the atoms share the space.", "Our own script averages the atoms' charges, and gives any maximum of the density on a bond between two like atoms of a non-metal or metalloid to those atoms.", "Electrons between the atoms, as in an electride, count as an atom's unless the density has a maximum there."], "values": {"mean_charges_e": {"Y": 1.71, "Pd": -1.35, "Si": -0.12}, "charges_of_unlike_sites_e": {"Si1": 0.15, "Si2": 0.21, "Si3": -0.73}, "mean_basin_volumes_Å3": {"Y": 15.2, "Pd": 20.9, "Si": 17.7}}, "structure": {"cell": {"a": 4.107, "b": 4.015, "c": 11.001, "beta": 100.65}, "sites": [["Y", "2m", 0.1713, 0, 0.3404], ["Pd", "2n", 0.3618, 0.5, 0.7771], ["Si", "2m", 0.4738, 0, 0.1046], ["Si", "2n", 0.0716, 0.5, 0.1081], ["Si", "2n", 0.2786, 0.5, 0.5572]], "relaxed_in": "r²SCAN", "starting_structure": "a calculated one from the Alexandria database"}, "ground_state": {"method": "r²SCAN", "program": "our DFT code", "energy_above_hull_meV_per_atom": 42, "magnetic_order": "none"}, "run_times": {"this_property": ["Our DFT code, r²SCAN single point with Bader charges (10 atoms, 480 k-points): 10 s on 16 vCPUs (AMD EPYC)."]}}